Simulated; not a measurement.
{"material": "amorphous Zr₆₃N₁₆Si₁₅Ni₆", "family": "amorphous metals", "design": {"base": "Zr", "second": "Si", "second_percent": 15, "third": "Ni", "third_percent": 6, "fourth": "N", "fourth_percent": 16}, "nominal_atomic_percent": {"N": 16.0, "Ni": 6.0, "Si": 15.0, "Zr": 63.0}, "method": "One cell of this glass, which learned potentials quenched from the melt and DFT then relaxed. One cell's values scatter about the glass's. Where there is nitrogen, springs keep its atoms from pairing while a cell is hot, so a real melt might lose that nitrogen as gas. So fast a quench leaves more disorder than a real glass has, and the composition may really crystallise or unmix. VASP then calculated the cells in r²SCAN at one k-point, without spin. A cell counts as relaxed if no force is over 0.15 eV/Å. For the moduli, our DFT code relaxed the atoms of this cell further, to a tolerance of 0.01 eV/Å, in r²SCAN at one k-point, at VASP's volume and with spin treated as in VASP. No atom moved by more than 0.07 Å. Our DFT code then relaxed the atoms again under each of six strains, at ±1%. A cell gives no moduli if an atom then moves by over 0.15 Å. One k-point is coarse for a metal, so a finer mesh could move the moduli either way. The moduli are Voigt's averages, an upper bound. Neighbours are counted within the mean of their solid-angle shells (but within 0.4 Å of the sum of their covalent radii for a pair with N), and their means are over the atoms. The mean bond length averages each kind of bond's median. The formation energy is from the elements' crystals and molecules, whose runs had their own cutoff and k-meshes, with no correction.", "check_against_measurements": {"summary": "Against measurements on amorphous metals, this method's mean error, and its root-mean-square error in a change, were: density 3% high and 9% (31 cases); Young's modulus 9% low and 17% (58 cases, and 2 with no value). Over amorphous materials of all sorts, they were 1% high and 2% for 50 bond lengths, and 1% high and 13% for 53 coordination numbers. No formation energy or thermal conductivity was compared. Magnetisations were compared almost only for alloys rich in Fe, Co and Ni. The spins start parallel, so a dilute alloy can keep a moment here and really be no ferromagnet, as Co₄₅Y₅₅ did, with 0.12 T. Moduli for which DFT relaxed the atoms under strain, as here, weren't compared with measurements. In those that were, a learned potential proposed how the atoms shift, which relaxes them less fully, and so gives stiffer values. So this record's method is probably further below measured moduli, on average, than that comparison shows.", "properties": {"density": {"bar": "missed, with an error in a change of 9%, against a bar of 5.5% and 80% for predicting no change", "least_change_taken_as_resolved": "10%"}, "Young's modulus": {"bar": "unchecked", "least_change_taken_as_resolved": "22%"}}}, "atoms_in_the_cell": {"N": 16, "Ni": 6, "Si": 15, "Zr": 63}, "density_g_per_cm3": 6.243, "youngs_modulus_gpa": 100.771, "mean_coordination": 10.98, "mean_bond_length_angstrom": 2.937, "formation_energy_ev_per_atom": -0.785, "bulk_modulus_gpa": 123.434, "shear_modulus_gpa": 36.941, "failures": [], "structure_from_the_learned_potential": {"cubic_cell_side_angstrom": 12.158, "positions_angstrom": {"N": [[9.334, 8.934, 12.119], [0.826, 5.17, 7.948], [0.671, 0.922, 8.209], [1.033, 12.055, 5.212], [11.735, 9.49, 10.677], [10.572, 1.886, 4.224], [11.895, 0.07, 10.626], [5.851, 10.209, 0.952], [1.957, 10.286, 8.627], [8.924, 7.049, 2.59], [10.444, 5.957, 8.872], [2.962, 1.967, 6.479], [3.449, 6.856, 2.166], [9.94, 2.094, 7.43], [4.874, 11.918, 7.518], [1.695, 2.33, 11.903]], "Ni": [[11.984, 10.774, 2.124], [5.602, 6.455, 10.853], [0.827, 6.329, 12.057], [8.276, 4.16, 0.459], [0.838, 7.854, 4.994], [1.321, 2.911, 5.475]], "Si": [[12.061, 8.727, 3.1], [7.481, 7.157, 9.864], [6.152, 5.252, 0.62], [2.189, 11.497, 2.047], [10.076, 12.036, 1.533], [10.415, 3.426, 11.818], [2.022, 3.456, 3.403], [4.107, 6.429, 6.689], [7.015, 10.928, 4.039], [8.132, 9.382, 8.761], [6.344, 3.12, 6.406], [4.754, 1.065, 10.92], [10.222, 9.202, 7.53], [4.228, 8.332, 10.846], [9.229, 5.078, 5.439]], "Zr": [[9.975, 10.867, 11.21], [4.544, 1.815, 8.2], [0.246, 0.957, 3.338], [8.414, 1.49, 11.405], [4.683, 10.665, 2.899], [6.734, 11.745, 9.177], [12.104, 4.981, 10.084], [9.317, 11.937, 7.516], [2.227, 12.05, 7.082], [6.625, 0.444, 6.189], [8.005, 9.506, 6.018], [3.151, 1.044, 4.413], [3.957, 10.685, 9.188], [6.519, 5.8, 5.503], [5.32, 8.011, 1.305], [2.064, 10.225, 4.439], [3.106, 1.673, 1.232], [10.172, 7.231, 4.419], [9.4, 12.073, 4.19], [1.327, 6.265, 2.802], [3.308, 6.062, 0.085], [9.497, 2.426, 2.218], [12.061, 10.835, 8.851], [4.835, 10.215, 6.079], [3.942, 7.646, 4.203], [7.121, 8.083, 3.552], [10.886, 4.235, 7.399], [11.496, 10.335, 5.423], [7.999, 2.474, 8.43], [10.502, 5.655, 1.508], [6.24, 2.06, 3.751], [11.603, 8.348, 0.44], [4.093, 10.9, 0.003], [8.259, 7.088, 0.433], [11.928, 1.326, 0.225], [8.766, 6.788, 7.545], [10.19, 7.904, 10.09], [1.583, 5.566, 5.904], [7.305, 11.714, 1.479], [1.591, 3.051, 8.0], [2.348, 8.745, 1.468], [5.887, 5.082, 8.374], [5.586, 8.142, 8.233], [0.87, 3.914, 0.997], [8.911, 4.915, 10.129], [11.656, 1.228, 6.28], [11.996, 7.158, 7.684], [0.902, 10.848, 11.893], [2.723, 6.035, 8.937], [3.149, 3.47, 10.767], [2.402, 8.715, 7.139], [3.938, 3.797, 5.687], [6.184, 3.41, 10.628], [6.99, 9.477, 11.308], [9.438, 9.413, 2.208], [11.029, 1.724, 9.368], [8.893, 2.538, 5.49], [4.378, 4.822, 2.721], [11.43, 3.981, 4.097], [6.121, 2.48, 1.05], [1.871, 0.899, 10.191], [1.54, 8.541, 10.211], [7.855, 5.035, 2.972]]}}, "structure_relaxed_by_dft": {"cubic_cell_side_angstrom": 12.151, "positions_angstrom": {"N": [[9.314, 8.916, 12.11], [0.812, 5.168, 8.002], [0.675, 0.893, 8.241], [1.077, 12.082, 5.215], [11.706, 9.511, 10.751], [10.558, 1.858, 4.228], [11.826, 0.092, 10.638], [5.836, 10.263, 0.939], [1.962, 10.243, 8.653], [9.005, 6.992, 2.511], [10.447, 5.975, 8.889], [2.932, 2.01, 6.506], [3.483, 6.852, 2.158], [9.893, 2.105, 7.38], [4.843, 11.899, 7.495], [1.663, 2.332, 11.953]], "Ni": [[12.013, 10.79, 2.245], [5.598, 6.473, 10.818], [0.849, 6.329, 12.076], [8.241, 4.119, 0.429], [0.931, 7.855, 4.942], [1.318, 2.932, 5.524]], "Si": [[12.091, 8.739, 3.09], [7.469, 7.141, 9.828], [6.132, 5.297, 0.647], [2.271, 11.524, 2.078], [10.118, 11.989, 1.527], [10.341, 3.393, 11.713], [1.997, 3.445, 3.434], [4.058, 6.427, 6.646], [7.173, 10.612, 3.908], [8.095, 9.335, 8.751], [6.317, 3.088, 6.397], [4.78, 1.093, 10.9], [10.224, 9.276, 7.624], [4.204, 8.331, 10.879], [9.302, 5.088, 5.413]], "Zr": [[9.89, 10.885, 11.153], [4.56, 1.792, 8.151], [0.256, 0.934, 3.399], [8.23, 1.498, 11.304], [4.722, 10.76, 2.967], [6.733, 11.675, 9.019], [12.058, 5.013, 10.126], [9.286, 11.952, 7.459], [2.227, 12.051, 7.1], [6.598, 0.378, 5.963], [8.039, 9.481, 6.047], [3.191, 1.059, 4.464], [3.955, 10.657, 9.187], [6.598, 5.752, 5.576], [5.343, 8.103, 1.307], [2.097, 10.204, 4.451], [3.192, 1.727, 1.256], [10.283, 7.172, 4.286], [9.448, 12.034, 4.186], [1.336, 6.274, 2.823], [3.351, 6.037, 0.103], [9.462, 2.396, 2.179], [12.065, 10.854, 8.887], [4.824, 10.195, 6.101], [4.015, 7.619, 4.163], [7.221, 7.848, 3.592], [10.879, 4.242, 7.425], [11.552, 10.288, 5.488], [7.995, 2.544, 8.406], [10.494, 5.527, 1.378], [6.169, 2.239, 3.71], [11.58, 8.307, 0.496], [4.021, 10.923, 0.037], [8.237, 7.059, 0.393], [11.873, 1.402, 0.188], [8.814, 6.833, 7.521], [10.182, 7.937, 10.113], [1.512, 5.574, 5.967], [7.308, 11.715, 1.478], [1.586, 3.035, 8.046], [2.368, 8.752, 1.474], [5.804, 5.08, 8.335], [5.563, 8.12, 8.218], [0.914, 3.918, 1.059], [8.907, 4.914, 10.081], [11.639, 1.215, 6.325], [11.976, 7.203, 7.702], [0.784, 10.88, 12.033], [2.688, 6.04, 8.956], [3.111, 3.43, 10.811], [2.37, 8.73, 7.145], [3.9, 3.827, 5.62], [6.1, 3.571, 10.612], [6.914, 9.496, 11.269], [9.369, 9.421, 2.153], [10.975, 1.747, 9.348], [8.874, 2.536, 5.449], [4.346, 4.768, 2.655], [11.419, 3.944, 4.034], [6.204, 2.478, 1.018], [1.853, 0.873, 10.241], [1.539, 8.59, 10.29], [7.891, 4.945, 2.957]]}}, "run_times": ["tight r²SCAN relaxation in our DFT code, 6 runs (100 atoms): 36 to 119 s each on 16 vCPUs (AMD EPYC, Intel Xeon).", "r²SCAN relaxations in our DFT code at a strain of each sign, 23 runs (100 atoms): 64 to 164 s each on 16 vCPUs (AMD EPYC, Intel Xeon)."]}